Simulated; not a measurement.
{"material": "amorphous Al₇₃Nb₂₇ oxide", "family": "amorphous high-κ oxides", "design": {"base": "Al", "second": "Nb", "second_percent": 27, "third": null, "third_percent": 0, "fourth": null, "fourth_percent": 0, "nitrogen": 0}, "nominal_atomic_percent": {"Al": 26.35, "Nb": 9.75, "O": 63.9}, "method": "The learned potential PET-MAD-S 1.6 cooled 6 melts of about 100 atoms (starting temperature 3200 to 3800 K) at 70 to 85 K/ps, with its pressure corrected to DFT's, to 45% of their starting temperature, and then to 300 K in a few ps. r²SCAN+rVV10 then relaxed each glass's atoms and volume at 0 K. Springs kept the hot anions from pairing. So fast a quench leaves more disorder than a real glass has, and the composition may really crystallise or unmix. VASP then calculated the cells in r²SCAN+rVV10 at one k-point, without spin. A learned potential proposes how the ions follow a strain or a field, and directions in which it slides are pinned. That can leave one cell's modulus a fifth too high. The moduli are Voigt's averages, an upper bound. Neighbours are counted within 1.32 times the cation's usual distance to its three nearest anions, and their means are over the cations. The mean bond length averages each kind of bond's median. The formation energy is from the elements' crystals and molecules, with no correction. The electrons' responses are plain r²SCAN's. The spectrum is of independent electrons on a finer mesh, with the empty bands raised by HSE06's shift. Tauc's line is fitted where α is 30,000 to 200,000 per cm, and no gap is given where it ends well below the cells' lowest transitions. The index is at 633 nm, from ε∞ in a finite field, with that spectrum's dispersion.", "check_against_measurements": {"summary": "Against measurements on dense films and bulk glasses of oxides and oxynitrides, this method's mean error, and its root-mean-square error in a change, were: density 1% low and 5% (45 cases); Young's modulus 18% low and 21% (29 cases); index 1% high and 3% (34 cases); dielectric constant κ 3% low and 37% (76 cases); Tauc gap 13% low and 23% (31 cases, and 1 with no value). Over amorphous materials of all sorts, they were 1% high and 2% for 50 bond lengths, and 1% high and 13% for 53 coordination numbers. No formation energy or thermal conductivity was compared.", "properties": {"density": {"bar": "met", "least_change_taken_as_resolved": "12%"}, "Young's modulus": {"bar": "missed, with an error in a change of 21% (23% among films), against a bar of 11% and 64% for predicting no change", "least_change_taken_as_resolved": "26%"}, "refractive index": {"bar": "missed, with an error in a change of 4.1% among films, against a bar of 3.5% and 19% for predicting no change", "least_change_taken_as_resolved": "7%"}, "dielectric constant κ": {"bar": "missed, with an error in a change of 37% (45% among films), against a bar of 15% and 90% for predicting no change", "least_change_taken_as_resolved": "57%"}, "Tauc gap": {"bar": "missed, with an error in a change of 23%, against a bar of 9% and 39% for predicting no change", "least_change_taken_as_resolved": "26%"}, "mean bond length": {"bar": "missed, with an error in a change of 2.7% among films, against a bar of 2% and 22% for predicting no change", "least_change_taken_as_resolved": "4%"}, "mean coordination number": {"bar": "missed, with an error in a change of 13% (15% among films), against a bar of 10% and 69% for predicting no change", "least_change_taken_as_resolved": "17%"}}}, "density_g_per_cm3": {"mean": 3.795, "standard_error": 0.03, "cells": 6}, "youngs_modulus_gpa": {"mean": 137.138, "standard_error": 3.271, "cells": 6}, "refractive_index": {"mean": 1.878, "standard_error": 0.01, "cells": 4}, "static_dielectric_constant": {"mean": 12.274, "standard_error": 0.72, "cells": 4}, "tauc_gap_ev": {"mean": 4.437, "standard_error": 0.098, "cells": 4}, "mean_coordination": {"mean": 4.963, "standard_error": 0.021, "cells": 6}, "mean_bond_length_angstrom": {"mean": 1.869, "standard_error": 0.002, "cells": 6}, "formation_energy_ev_per_atom": {"mean": -3.089, "standard_error": 0.006, "cells": 6}, "neighbours": {"Al": {"O": {"number": 4.671, "median_distance_angstrom": 1.815}}, "Nb": {"O": {"number": 5.759, "median_distance_angstrom": 1.989}}, "O": {"Al": {"number": 1.932, "median_distance_angstrom": 1.815}, "Nb": {"number": 0.874, "median_distance_angstrom": 1.989}}}, "spectrum": {"note": "Near and below the gap it includes the defect states that so fast a quench leaves.", "photon_energy_ev": [3.4, 3.9, 4.4, 4.9, 5.4, 5.9, 6.4, 6.9, 7.4], "epsilon_2": [0.0, 0.006, 0.021, 0.268, 1.007, 1.959, 2.686, 2.903, 2.752]}, "notes_on_the_results": {"remarks": ["HSE06's highest filled and lowest empty levels at Γ, which may be a defect's, lie 4.52, 3.62, 4.39, 4.41 eV apart in the cells. It puts the six levels on each side of the gap 1.17 eV further apart, on average, than r²SCAN does.", "Tauc's line is fitted to the cells' mean r²SCAN spectrum of independent electrons, raised by that much, where α is 30,000 to 200,000 cm⁻¹. α first reaches 10,000 cm⁻¹ at 4.75 eV and 100,000 cm⁻¹ at 5.35 eV.", "The cells' own indices are 1.852, 1.876, 1.896, 1.890, and those cells' mean density is 3.802 g/cm³."]}, "run_times": ["melt and quench on the learned potential PET-MAD-S 1.6, 6 runs (99 to 100 atoms): 2,753 to 6,504 s each on 4 vCPUs (AMD EPYC, Intel Xeon).", "r²SCAN+rVV10 relaxation in VASP, 6 runs (99 to 100 atoms): 222 to 877 s each on 16 vCPUs (AMD EPYC, Intel Xeon).", "r²SCAN response to a field in VASP, 4 runs (99 to 100 atoms): 1,072 to 1,803 s each on 16 vCPUs (AMD EPYC, Intel Xeon).", "r²SCAN+rVV10 force constants in VASP, 4 runs (99 to 100 atoms): 438 to 613 s each on 16 vCPUs (AMD EPYC).", "r²SCAN+rVV10 elastic constants in VASP, 6 runs (99 to 100 atoms): 570 to 1,103 s each on 16 vCPUs (AMD EPYC, Intel Xeon).", "HSE06 levels in VASP, 4 runs (99 to 100 atoms): 142 to 380 s each on 16 vCPUs (AMD EPYC, Intel Xeon).", "r²SCAN optical spectrum in VASP, 4 runs (99 to 100 atoms): 495 to 900 s each on 16 vCPUs (AMD EPYC, Intel Xeon)."]}